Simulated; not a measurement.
{"formula": "C6H9BBr3P", "space_group": "P2_1/c", "property": "effective masses", "method": {"name": "r²SCAN+rVV10 without spin–orbit coupling or phonons, as the bare bands' conductivity masses, averaged over each edge's carriers at 300 K", "program": "The DFT code and BoltzTraP2 26.3.1"}, "notes": ["A carrier's mass is the harmonic mean over directions.", "The distance to the next band is the least at one k-point, among the states within 0.1 eV of the edge.", "Coordinates of k are in the reciprocal axes of the conventional cell.", "The remaining notes are on the crystal's structure and ground state.", "In a crystal of molecules, the gap in r²SCAN+rVV10 was typically 35 to 45% narrower than by G₀W₀ in our tests."], "caution": "Some of these results are doubtful; see the notes after them.", "structure": {"cell": {"a": 6.698, "b": 11.14, "c": 15.69, "beta": 111.39}, "sites": [["C", "4e", 0.0079, 0.2144, 0.1278], ["C", "4e", 0.0362, 0.2284, 0.5587], ["C", "4e", 0.3855, 0.1083, 0.0725], ["C", "4e", 0.4492, 0.0735, 0.6568], ["C", "4e", 0.4557, 0.1335, 0.5846], ["C", "4e", 0.456, 0.5961, 0.3467], ["H", "4e", 0.0781, 0.6627, 0.9826], ["H", "4e", 0.1216, 0.1489, 0.1694], ["H", "4e", 0.1311, 0.7322, 0.3545], ["H", "4e", 0.3189, 0.0314, 0.0286], ["H", "4e", 0.3288, 0.0922, 0.686], ["H", "4e", 0.3873, 0.5084, 0.3236], ["H", "4e", 0.3897, 0.6717, 0.3017], ["H", "4e", 0.4241, 0.614, 0.945], ["H", "4e", 0.435, 0.5034, 0.8118], ["B", "4e", 0.1932, 0.2394, 0.3978], ["P", "4e", 0.2681, 0.2493, 0.5296], ["Br", "4e", 0.0176, 0.6285, 0.66], ["Br", "4e", 0.0616, 0.0758, 0.3596], ["Br", "4e", 0.4683, 0.2409, 0.8741]], "relaxed_in": "r²SCAN+rVV10", "starting_structure": "a measured one from the Crystallography Open Database"}, "values": {"electron_mass_mₑ": 4.9, "electron_masses_by_direction_mₑ": {"at 11° from a": 2.4, "at 11° from the normal to the ab plane": 8.4, "along b": 12}, "electron_density_of_states_mass_mₑ": 5.5, "effective_density_of_conduction_states_at_300_K_per_cm3": 3.2e+20, "conduction_bottom_at": "near k = (0.5, 0.38, 0)", "distance_to_the_next_conduction_band_eV": 0.0, "hole_mass_mₑ": 7.2, "hole_masses_by_direction_mₑ": {"at 4° from a": 5.9, "along b": 6.5, "at 4° from the normal to the ab plane": 11}, "hole_density_of_states_mass_mₑ": 8.7, "effective_density_of_valence_states_at_300_K_per_cm3": 6.5e+20, "valence_top_at": "Γ", "distance_to_the_next_valence_band_eV": 0.0}, "ground_state": {"method": "r²SCAN+rVV10", "program": "dft", "energy_above_hull_meV_per_atom": 176, "magnetic_order": "none"}, "notes_on_the_results": {"notes": ["The valence band comes within 0.02 eV of its top at a point near k = (0.5, 0.38, 0) too.", "With spin–orbit coupling the valence top is at a point near k = (0.04, 0, −0.21), so the holes' masses may differ from these."], "on_the_method": {"known_error": "We have no test on crystals of molecules or on bands as narrow as its electrons' and holes', whose masses depend strongly on the functional, and whose real carriers often hop as small polarons."}}, "run_times": {"this_property": ["r²SCAN+rVV10 single point with band energies, 7 runs (80 atoms, 8 k-points): from 6 s (bands at 2 k-points) to 75 s (bands at 320 k-points) on 16 vCPUs, summing to 5.0 min.", "BoltzTraP2, band interpolation and Boltzmann transport (80 atoms, 23 bands, 350 irreducible k-points): 9 s on 4 vCPUs (AMD EPYC).", "Together these used 81 vCPU-minutes."]}}